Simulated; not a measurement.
{"material": "amorphous SiO₂/largely crystalline HfO₂ with an oxide layer of 50% Li and 50% Nb", "family": "dipole layers between amorphous silica and largely crystalline hafnia", "design": {"dopant": "Li", "codopant": "Nb", "share": 50}, "added_cations_1e14_per_cm2": {"Li": 3.63, "Nb": 3.63}, "method": "Learned potentials made this structure. NEP89 quenched the two films, and PET-MAD relaxed them, and then, with every mass set to 25 u, melted the middle of the stack at 5000 K, held it at 3200 K for 4.5 ps, cooled it to 1400 K in 9 ps and then to 100 K, and relaxed it. r²SCAN at 500 eV (PAW, Γ point, dipole correction) then relaxed it for up to 12 steps, towards 0.12 eV/Å. Atoms tagged 0 stayed where the potentials put them, and those tagged 2 moved as one body. The undoped stacks' and crystalline oxides' values were calculated beforehand in the DFT code, with the same PAW files. A threshold shift is the vacuum step of a blank, which is the same stack with a layer of HfO₂, less this stack's.", "check_against_measurements": "This method missed its check: for six elements, differences between mean shifts were 0.32 V off, where 0.25 was allowed and predicting no change gives 0.44. That supports a large change's direction, and not its size. The other quantities are unchecked. No measured shift was compared for Li. No measured shift was compared for Nb.", "limits": "There is no silicon channel, gate metal or fixed charge, and the layer was put at the interface by hand. The potentials have no explicit long-range electrostatics. PET-MAD's energies favour large dipoles more than r²SCAN's do, so it probably exaggerates differences between layers. The slab's free faces can set its gap. The melt's height is fixed by an assumed volume for each oxide, which the added thickness mostly repeats.", "note": "This is one small glass. Its step scatters from glass to glass by 0.6 to 1.2 V, depending on the layer, so only the mean of many is a prediction. A state's shares are as the DFT code divides it among the atoms, and another division would give other shares.", "zero_of_the_shifts": "The blank only adds HfO₂ to HfO₂, which should shift nothing, yet its vacuum step lies 0.26 ± 0.05 V from that of the stack with no layer, for an unknown cause. So the zero of these shifts is unsure by about that much, and those from the blank were mostly more negative than the measured ones.", "threshold_shift_of_all_cells_V": {"mean": -0.575, "standard_error": 0.079, "cells": 125, "mean_from_the_stack_with_no_layer": -0.315}, "r2SCAN": {"vacuum_step_hafnia_less_silica_eV": -0.242, "slab_gap_eV": 3.475, "highest_filled_state_shares": {"O": 0.94, "Si": 0.0, "Hf": 0.05, "Li": 0.0, "Nb": 0.01}, "lowest_empty_state_shares": {"O": 0.3, "Si": 0.0, "Hf": 0.06, "Li": 0.0, "Nb": 0.63}, "threshold_shift_V": -1.453, "largest_force_left_eV_per_angstrom": 0.729, "dopants": {"Li": {"effective_coordination_number": 3.45, "oxygen_bond_angstrom": 1.961, "share_of_its_oxygens_on_Si": 0.5, "share_of_its_oxygens_on_Hf": 0.5}, "Nb": {"effective_coordination_number": 4.77, "oxygen_bond_angstrom": 1.925, "share_of_its_oxygens_on_Si": 0.0, "share_of_its_oxygens_on_Hf": 0.95}}, "Si_O_Si_bridges": 48, "oxygens_on_one_Si": 2, "O_O_bonds": 0}, "structure_from_the_learned_potentials": {"cell_angstrom": [10.5, 10.5, 29.0], "elements": "O O O O O Si Si O O O O O O O Si O O Si O O O Si Si Si Si O O Si O O O Si O Si O O O O O O O Si O O O Si O Si O O Si Si O O Si O Si O O Si Si O O O Si O Si O O Si O Si O O O O Hf Hf O Hf Hf O O O O O O O O Hf O O Hf Hf O Hf O Hf Hf O O O Hf O Hf Hf O Hf O Hf O O O O Hf O Hf Hf O Hf O Hf O Hf O O O O O O O O O O O O O O O Hf Hf Hf O O O Li Nb O O O Li O O Nb Nb Nb O O Li Li O O O O", "tags": "00010000110000011110000101110100111110010010011010111110110100111001111021121221221111122221212221111121122211212212122211121112221211222121211211111111111111111111", "positions_angstrom": [[8.595, 2.858, 5.381], [7.49, 2.323, 7.691], [4.572, 2.184, 7.975], [4.373, 6.409, 12.227], [8.938, 7.068, 8.632], [7.246, 3.088, 6.282], [4.482, 1.883, 6.386], [7.182, 4.684, 6.564], [7.354, 1.169, 14.514], [4.895, 0.056, 9.542], [0.291, 10.341, 8.045], [3.583, 8.041, 5.929], [9.866, 8.601, 6.339], [5.073, 6.066, 6.493], [10.054, 2.414, 5.983], [9.985, 4.618, 11.662], [10.484, 7.258, 11.635], [4.883, 1.68, 9.46], [3.71, 3.768, 12.469], [5.875, 2.416, 5.702], [7.478, 7.368, 6.531], [3.532, 6.531, 6.533], [8.811, 2.454, 8.613], [4.5, 8.015, 12.039], [6.568, 6.095, 7.068], [8.754, 3.754, 9.531], [3.706, 2.165, 10.47], [3.867, 2.2, 12.096], [2.935, 6.519, 8.054], [3.48, 5.12, 10.144], [10.207, 0.818, 5.645], [3.209, 9.513, 6.516], [1.85, 5.59, 12.18], [10.138, 8.809, 11.846], [7.114, 0.718, 17.82], [2.813, 1.076, 12.662], [9.016, 1.152, 9.536], [2.65, 5.409, 5.719], [6.499, 6.269, 8.689], [6.272, 2.184, 10.098], [4.184, 0.282, 6.141], [2.167, 3.931, 6.26], [0.976, 5.706, 9.727], [8.343, 9.506, 8.158], [10.048, 2.59, 7.593], [7.718, 6.811, 9.716], [5.401, 1.829, 12.523], [9.527, 10.202, 9.055], [7.792, 5.672, 10.863], [0.786, 3.398, 5.557], [3.36, 5.199, 11.835], [2.351, 10.087, 12.179], [9.994, 9.421, 10.362], [4.265, 8.179, 10.369], [0.522, 5.793, 11.303], [2.064, 4.099, 7.895], [3.663, 9.526, 9.614], [2.445, 10.025, 10.552], [1.741, 9.798, 5.921], [8.543, 4.217, 11.058], [8.673, 8.107, 7.363], [3.147, 9.31, 8.119], [0.832, 9.652, 12.632], [5.927, 8.598, 12.497], [7.292, 9.141, 11.804], [3.262, 2.797, 5.856], [2.335, 5.307, 8.965], [7.331, 8.21, 10.428], [7.251, 0.239, 11.547], [6.78, 1.788, 11.62], [8.697, 8.882, 12.581], [0.245, 10.005, 6.455], [3.916, 2.745, 23.552], [4.823, 2.846, 19.903], [7.741, 7.572, 17.724], [1.475, 2.744, 23.613], [0.901, 9.907, 18.265], [2.624, 4.494, 23.187], [9.124, 7.993, 21.599], [8.238, 0.724, 16.081], [0.036, 6.243, 22.089], [9.165, 9.748, 23.549], [1.891, 4.092, 18.863], [9.11, 2.585, 16.36], [3.345, 8.914, 12.734], [1.734, 1.31, 18.102], [10.483, 9.901, 19.982], [9.164, 2.748, 23.551], [6.723, 2.746, 23.606], [2.623, 0.993, 23.186], [6.404, 0.996, 21.788], [5.096, 6.203, 19.946], [7.87, 4.495, 23.18], [0.257, 2.72, 17.717], [1.475, 9.742, 23.612], [0.038, 2.745, 22.083], [9.127, 1.002, 21.595], [4.472, 4.512, 15.559], [5.542, 1.099, 19.064], [5.071, 9.795, 19.915], [0.191, 7.225, 15.035], [9.842, 2.928, 19.604], [2.623, 7.992, 23.189], [2.2, 10.331, 15.85], [9.182, 7.978, 16.091], [5.286, 6.246, 22.079], [6.4, 4.496, 21.789], [7.871, 7.994, 23.181], [7.803, 3.039, 11.909], [3.914, 4.594, 19.403], [3.876, 0.996, 21.601], [9.634, 9.832, 15.558], [6.724, 6.246, 23.604], [3.917, 9.748, 23.558], [8.738, 7.761, 19.49], [3.875, 8.0, 21.602], [0.936, 5.391, 15.45], [7.873, 0.996, 23.178], [1.152, 0.994, 21.797], [0.039, 9.743, 22.082], [10.414, 6.402, 19.889], [8.119, 4.186, 19.678], [9.802, 0.768, 17.86], [5.286, 2.745, 22.08], [7.274, 2.324, 19.783], [4.066, 2.451, 15.172], [4.402, 4.533, 17.482], [1.15, 4.496, 21.801], [1.477, 6.243, 23.619], [3.919, 6.246, 23.555], [7.131, 8.867, 15.566], [6.724, 9.746, 23.607], [2.702, 6.399, 19.556], [1.904, 6.524, 16.974], [9.121, 4.501, 21.596], [3.873, 4.499, 21.599], [9.165, 6.245, 23.56], [7.86, 9.547, 19.794], [1.152, 7.99, 21.8], [8.652, 0.787, 19.509], [5.285, 9.746, 22.083], [4.12, 8.018, 19.452], [4.318, 1.178, 17.559], [6.402, 7.996, 21.79], [10.216, 8.197, 17.843], [3.025, 8.139, 16.79], [2.873, 1.49, 16.372], [10.478, 4.833, 17.269], [2.555, 8.903, 18.581], [2.757, 5.094, 14.744], [4.679, 6.543, 9.426], [7.941, 6.29, 15.65], [1.573, 2.913, 16.139], [1.183, 5.844, 18.568], [6.305, 7.467, 16.41], [8.196, 4.352, 15.847], [9.718, 4.566, 14.712], [4.874, 7.962, 17.56], [5.862, 2.106, 14.539], [0.793, 9.524, 14.819], [6.513, 3.912, 15.13], [7.794, 6.119, 19.976], [7.837, 4.43, 17.735], [5.244, 6.392, 15.298]]}, "structure_after_r2SCAN": {"cell_angstrom": [10.5, 10.5, 29.0], "elements": "O O O O O Si Si O O O O O O O Si O O Si O O O Si Si Si Si O O Si O O O Si O Si O O O O O O O Si O O O Si O Si O O Si Si O O Si O Si O O Si Si O O O Si O Si O O Si O Si O O O O Hf Hf O Hf Hf O O O O O O O O Hf O O Hf Hf O Hf O Hf Hf O O O Hf O Hf Hf O Hf O Hf O O O O Hf O Hf Hf O Hf O Hf O Hf O O O O O O O O O O O O O O O Hf Hf Hf O O O Li Nb O O O Li O O Nb Nb Nb O O Li Li O O O O", "tags": "00010000110000011110000101110100111110010010011010111110110100111001111021121221221111122221212221111121122211212212122211121112221211222121211211111111111111111111", "positions_angstrom": [[8.595, 2.858, 5.381], [7.49, 2.323, 7.691], [4.572, 2.184, 7.975], [4.424, 6.345, 12.083], [8.938, 7.068, 8.632], [7.246, 3.088, 6.282], [4.482, 1.883, 6.386], [7.182, 4.684, 6.564], [7.372, 1.505, 13.692], [5.012, 0.006, 9.438], [0.291, 10.341, 8.045], [3.583, 8.041, 5.929], [9.866, 8.601, 6.339], [5.073, 6.066, 6.493], [10.054, 2.414, 5.983], [10.013, 4.55, 11.445], [10.19, 7.221, 11.448], [4.988, 1.647, 9.467], [3.303, 3.643, 12.315], [5.875, 2.416, 5.702], [7.478, 7.368, 6.531], [3.532, 6.531, 6.533], [8.811, 2.454, 8.613], [4.529, 7.957, 11.999], [6.568, 6.095, 7.068], [8.666, 3.798, 9.439], [3.673, 2.014, 10.362], [3.742, 2.15, 11.968], [2.935, 6.519, 8.054], [3.287, 5.125, 10.267], [10.207, 0.818, 5.645], [3.209, 9.513, 6.516], [1.626, 5.851, 12.169], [10.077, 8.764, 11.806], [7.053, 1.263, 17.095], [2.748, 0.986, 12.6], [9.038, 1.162, 9.532], [2.65, 5.409, 5.719], [6.499, 6.269, 8.689], [6.288, 2.147, 10.254], [4.184, 0.282, 6.141], [2.167, 3.931, 6.26], [0.916, 5.788, 9.582], [8.343, 9.506, 8.158], [10.048, 2.59, 7.593], [7.714, 6.825, 9.707], [5.247, 1.904, 12.523], [9.527, 10.202, 9.055], [7.773, 5.69, 10.848], [0.786, 3.398, 5.557], [3.143, 5.252, 12.16], [2.372, 9.998, 12.076], [9.968, 9.44, 10.362], [4.362, 8.158, 10.338], [0.408, 5.832, 11.115], [2.064, 4.099, 7.895], [3.776, 9.495, 9.568], [2.52, 9.953, 10.478], [1.741, 9.798, 5.921], [8.504, 4.225, 10.981], [8.673, 8.107, 7.363], [3.147, 9.31, 8.119], [0.844, 9.579, 12.492], [5.935, 8.542, 12.508], [7.269, 9.139, 11.8], [3.262, 2.797, 5.856], [2.335, 5.307, 8.965], [7.348, 8.217, 10.43], [7.173, 0.205, 11.539], [6.82, 1.77, 11.944], [8.677, 8.902, 12.621], [0.245, 10.005, 6.455], [3.84, 3.207, 22.933], [4.753, 3.297, 19.279], [7.77, 7.991, 17.095], [1.398, 3.207, 22.994], [0.854, 10.366, 17.578], [2.548, 4.956, 22.568], [9.048, 8.456, 20.98], [8.235, 1.143, 15.436], [-0.041, 6.705, 21.47], [9.089, 10.211, 22.93], [1.757, 4.633, 18.19], [9.098, 3.017, 15.626], [3.335, 8.823, 12.691], [1.639, 1.846, 17.548], [10.43, 10.364, 19.31], [9.088, 3.21, 22.932], [6.647, 3.208, 22.987], [2.547, 1.456, 22.567], [6.328, 1.458, 21.169], [4.968, 6.657, 19.329], [7.794, 4.958, 22.561], [0.188, 3.248, 17.092], [1.398, 10.204, 22.992], [-0.039, 3.208, 21.464], [9.05, 1.464, 20.976], [4.645, 4.928, 15.09], [5.538, 1.551, 18.501], [5.014, 10.244, 19.314], [0.23, 7.617, 14.425], [9.787, 3.398, 18.974], [2.547, 8.455, 22.57], [2.11, 10.759, 15.445], [9.217, 8.356, 15.463], [5.209, 6.708, 21.46], [6.324, 4.958, 21.17], [7.794, 8.457, 22.562], [7.798, 3.133, 11.898], [3.765, 5.042, 18.843], [3.8, 1.458, 20.982], [9.671, 10.253, 15.083], [6.648, 6.709, 22.985], [3.841, 10.21, 22.939], [8.7, 8.208, 18.899], [3.799, 8.462, 20.983], [1.042, 5.761, 14.722], [7.797, 1.458, 22.559], [1.076, 1.457, 21.178], [-0.037, 10.206, 21.463], [10.332, 6.815, 19.25], [8.05, 4.664, 19.111], [9.735, 1.253, 17.186], [5.21, 3.208, 21.461], [7.238, 2.781, 19.168], [4.098, 2.904, 14.85], [4.421, 4.981, 16.973], [1.074, 4.959, 21.182], [1.4, 6.706, 23.0], [3.843, 6.708, 22.936], [7.143, 9.435, 15.03], [6.648, 10.209, 22.988], [2.589, 6.886, 18.893], [2.021, 6.872, 16.207], [9.045, 4.964, 20.977], [3.796, 4.962, 20.98], [9.089, 6.707, 22.941], [7.806, 10.036, 19.088], [1.076, 8.452, 21.181], [8.641, 1.264, 18.887], [5.209, 10.209, 21.464], [4.045, 8.493, 18.86], [4.216, 1.525, 17.077], [6.325, 8.459, 21.171], [10.309, 8.494, 17.214], [3.056, 8.56, 16.169], [2.812, 1.944, 15.904], [10.432, 5.361, 16.526], [2.48, 9.347, 17.945], [3.001, 5.424, 13.943], [4.766, 6.262, 9.844], [7.923, 6.768, 15.006], [1.559, 3.458, 15.543], [1.107, 6.425, 17.84], [6.307, 8.017, 15.852], [8.282, 4.852, 15.267], [9.76, 5.042, 14.078], [4.884, 8.499, 16.983], [5.812, 2.428, 14.28], [0.834, 9.855, 14.405], [6.566, 4.293, 14.641], [7.696, 6.611, 19.359], [7.926, 4.88, 17.144], [5.256, 6.859, 14.82]]}, "run_times": ["melt and quench of 2 cells with the learned potential PET-MAD, 64 runs (164 atoms): 2,127 to 5,883 s each on 4 vCPUs (AMD EPYC, Intel Xeon).", "r²SCAN relaxation, 125 runs (164 atoms): 100 to 627 s each on 16 vCPUs (AMD EPYC, Intel Xeon).", "HSE06 single point, 4 runs (164 atoms): 667 to 823 s each on 16 vCPUs (AMD EPYC, Intel Xeon)."]}